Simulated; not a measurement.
{"material": "amorphous Ta₅₁Si₃₁Ti₁₀Ga₈ oxide", "family": "optical oxide films and glasses", "design": {"base": "Ta", "second": "Ga", "second_percent": 8, "third": "Si", "third_percent": 31, "fourth": "Ti", "fourth_percent": 10}, "nominal_atomic_percent": {"Ga": 2.49, "O": 68.9, "Si": 9.64, "Ta": 15.86, "Ti": 3.11}, "method": "One cell of this glass, which learned potentials quenched from the melt and DFT then relaxed. One cell's values scatter about the glass's. Springs kept the hot anions from pairing. So fast a quench leaves more disorder than a real glass has, and the composition may really crystallise or unmix. VASP then calculated the cells in r²SCAN+rVV10 at one k-point, without spin. A cell counts as relaxed if no force is over 0.15 eV/Å. A learned potential proposes how the ions follow a strain or a field, and directions in which it slides are pinned. That can leave one cell's modulus a fifth too high. The moduli are Voigt's averages, an upper bound. Neighbours are counted within 1.32 times the cation's usual distance to its three nearest anions, and their means are over the cations. The mean bond length averages each kind of bond's median. The formation energy is from the elements' crystals and molecules, whose runs had their own cutoff and k-meshes, with no correction. The electrons' responses are plain r²SCAN's. The spectrum is of independent electrons on a finer mesh, with the empty bands raised by HSE06's shift. Tauc's line is fitted where α is 30,000 to 200,000 per cm, and no gap is given where it ends well below the cells' lowest transitions. The index is at 633 nm, from ε∞ in a finite field, with that spectrum's dispersion.", "check_against_measurements": {"summary": "Against measurements on dense films and bulk glasses of oxides and oxynitrides, this method's mean error, and its root-mean-square error in a change, were: density 1% low and 5% (45 cases); Young's modulus 18% low and 21% (29 cases); index 1% high and 3% (34 cases); dielectric constant κ 3% low and 37% (76 cases); Tauc gap 13% low and 23% (31 cases, and 1 with no value). Over amorphous materials of all sorts, they were 1% high and 2% for 50 bond lengths, and 1% high and 13% for 53 coordination numbers. No formation energy or thermal conductivity was compared.", "properties": {"density": {"bar": "met", "least_change_taken_as_resolved": "12%"}, "Young's modulus": {"bar": "missed, with an error in a change of 21% (23% among films), against a bar of 11% and 64% for predicting no change", "least_change_taken_as_resolved": "26%"}, "refractive index": {"bar": "missed, with an error in a change of 4.1% among films, against a bar of 3.5% and 19% for predicting no change", "least_change_taken_as_resolved": "7%"}, "dielectric constant κ": {"bar": "missed, with an error in a change of 37% (45% among films), against a bar of 15% and 90% for predicting no change", "least_change_taken_as_resolved": "57%"}, "Tauc gap": {"bar": "missed, with an error in a change of 23%, against a bar of 9% and 39% for predicting no change", "least_change_taken_as_resolved": "26%"}, "mean bond length": {"bar": "missed, with an error in a change of 2.7% among films, against a bar of 2% and 22% for predicting no change", "least_change_taken_as_resolved": "4%"}, "mean coordination number": {"bar": "missed, with an error in a change of 13% (15% among films), against a bar of 10% and 69% for predicting no change", "least_change_taken_as_resolved": "17%"}}}, "atoms_in_the_cell": {"Ga": 3, "O": 66, "Si": 9, "Ta": 15, "Ti": 3}, "density_g_per_cm3": 5.417, "youngs_modulus_gpa": 81.793, "mean_coordination": 4.867, "mean_bond_length_angstrom": 1.847, "formation_energy_ev_per_atom": -2.939, "static_dielectric_constant": 12.402, "refractive_index": 1.915, "tauc_gap_ev": 4.833, "bulk_modulus_gpa": 55.842, "shear_modulus_gpa": 32.564, "electronic_dielectric_constant": 3.544, "hse06_gap_between_levels_at_gamma_ev": 5.133, "failures": [], "structure_from_the_learned_potential": {"cubic_cell_side_angstrom": 11.086, "positions_angstrom": {"Ga": [[3.184, 4.375, 2.914], [6.952, 4.834, 6.917], [4.763, 6.047, 5.468]], "O": [[4.879, 7.827, 5.48], [3.354, 5.529, 9.601], [1.383, 4.323, 2.575], [5.237, 7.732, 0.663], [5.708, 10.515, 1.872], [1.093, 10.359, 3.894], [10.376, 8.93, 5.453], [8.682, 5.838, 3.567], [9.528, 1.599, 5.726], [6.628, 3.876, 8.471], [8.117, 0.005, 4.209], [8.601, 10.476, 6.754], [3.886, 2.721, 3.245], [3.285, 5.562, 4.449], [1.75, 8.132, 5.753], [7.388, 2.722, 10.746], [9.299, 8.329, 8.016], [8.424, 4.038, 5.641], [2.169, 5.726, 7.047], [9.294, 4.255, 9.523], [0.748, 1.78, 2.91], [10.447, 7.9, 11.019], [0.13, 10.223, 7.32], [1.508, 9.447, 1.29], [3.178, 3.344, 8.011], [5.068, 5.256, 7.126], [5.275, 0.586, 4.266], [9.607, 10.225, 9.827], [8.218, 6.774, 10.292], [10.577, 3.557, 4.292], [5.654, 5.347, 10.272], [1.094, 1.753, 8.738], [6.888, 9.03, 9.746], [5.663, 2.111, 1.328], [3.266, 10.034, 5.693], [6.948, 1.35, 6.139], [2.309, 6.753, 0.714], [7.91, 9.312, 0.89], [10.031, 3.296, 1.762], [10.661, 3.57, 6.97], [1.356, 10.15, 9.651], [3.978, 9.62, 10.634], [8.999, 6.842, 5.937], [1.858, 7.737, 9.3], [9.8, 1.753, 9.365], [0.408, 0.806, 0.417], [3.947, 8.623, 7.827], [0.9, 4.432, 9.68], [6.021, 0.333, 10.467], [0.157, 6.12, 4.879], [7.885, 4.777, 0.842], [11.07, 7.472, 2.752], [3.3, 0.056, 8.442], [1.644, 0.888, 6.135], [10.764, 6.224, 8.04], [2.991, 0.419, 2.023], [8.004, 5.918, 7.99], [4.394, 1.61, 6.508], [5.631, 10.218, 6.442], [8.202, 1.08, 1.704], [7.501, 3.476, 3.231], [4.829, 2.686, 9.966], [8.583, 8.604, 3.406], [4.266, 5.165, 1.682], [6.446, 5.258, 5.035], [10.237, 10.458, 2.233]], "Si": [[9.33, 6.732, 7.505], [9.837, 9.472, 6.913], [7.767, 4.717, 4.23], [8.286, 0.568, 5.701], [5.497, 0.647, 5.875], [9.852, 3.16, 5.643], [4.444, 9.098, 6.367], [5.968, 1.888, 10.801], [0.198, 3.291, 2.85]], "Ta": [[8.637, 8.641, 10.301], [0.797, 7.783, 1.097], [4.624, 1.124, 2.609], [7.604, 5.001, 10.073], [1.544, 6.023, 8.76], [5.759, 9.611, 0.188], [4.63, 4.241, 8.838], [10.725, 3.283, 8.838], [1.359, 10.053, 5.669], [9.733, 7.357, 4.196], [8.191, 2.975, 1.513], [1.084, 0.103, 2.108], [8.463, 10.373, 2.481], [2.746, 1.51, 7.52], [0.015, 0.308, 9.759]], "Ti": [[1.772, 6.406, 5.383], [4.197, 6.281, 0.331], [2.969, 9.394, 9.195]]}}, "structure_relaxed_by_dft": {"cubic_cell_side_angstrom": 11.029, "positions_angstrom": {"Ga": [[3.075, 4.563, 2.892], [6.949, 4.709, 6.836], [4.781, 6.077, 5.449]], "O": [[4.831, 7.86, 5.469], [3.377, 5.496, 9.605], [1.32, 4.407, 2.446], [5.347, 7.584, 0.7], [6.189, 10.162, 1.972], [1.039, 10.342, 3.897], [10.294, 8.922, 5.426], [8.697, 5.8, 3.483], [9.509, 1.589, 5.653], [6.613, 3.768, 8.411], [8.003, 11.015, 4.224], [8.491, 10.446, 6.754], [3.607, 2.877, 3.438], [3.27, 5.689, 4.417], [1.695, 8.188, 5.887], [7.244, 2.654, 10.747], [9.234, 8.238, 7.932], [8.375, 3.999, 5.563], [2.248, 5.793, 7.076], [9.307, 4.088, 9.599], [0.706, 1.804, 2.831], [10.456, 7.726, 10.829], [0.043, 10.255, 7.333], [1.452, 9.433, 1.206], [3.101, 3.41, 7.955], [5.086, 5.214, 7.08], [5.18, 0.631, 4.226], [9.559, 10.124, 9.713], [8.201, 6.636, 10.159], [10.528, 3.584, 4.215], [5.645, 5.241, 10.21], [1.165, 1.807, 8.785], [6.877, 8.862, 9.646], [5.347, 1.994, 1.31], [3.22, 10.055, 5.693], [6.905, 1.429, 6.084], [2.465, 6.685, 0.921], [8.058, 9.086, 0.81], [9.993, 3.339, 1.663], [10.629, 3.619, 6.881], [1.374, 10.101, 9.561], [4.045, 9.484, 10.679], [9.014, 6.75, 5.844], [1.86, 7.672, 9.582], [9.75, 1.66, 8.941], [0.299, 0.821, 0.315], [3.906, 8.591, 7.83], [0.931, 4.434, 9.652], [6.007, 0.235, 10.504], [0.249, 6.16, 4.792], [7.796, 4.755, 0.832], [11.015, 7.478, 2.61], [3.377, 0.096, 8.488], [1.617, 0.959, 6.191], [10.764, 6.198, 7.998], [2.855, 0.421, 2.102], [8.061, 5.742, 7.899], [4.38, 1.697, 6.483], [5.583, 10.238, 6.441], [8.107, 1.099, 1.736], [7.424, 3.458, 3.195], [4.756, 2.578, 9.833], [8.489, 8.551, 3.403], [4.381, 5.039, 1.714], [6.43, 5.283, 4.958], [10.035, 10.449, 2.197]], "Si": [[9.329, 6.643, 7.411], [9.732, 9.445, 6.881], [7.734, 4.72, 4.154], [8.229, 0.597, 5.687], [5.458, 0.71, 5.832], [9.824, 3.155, 5.564], [4.392, 9.117, 6.372], [5.836, 1.797, 10.77], [0.191, 3.321, 2.76]], "Ta": [[8.704, 8.478, 10.183], [0.891, 7.716, 0.975], [4.294, 1.344, 2.733], [7.592, 4.873, 9.985], [1.573, 6.017, 8.796], [5.9, 9.41, 0.174], [4.623, 4.202, 8.779], [10.73, 3.251, 8.732], [1.304, 10.087, 5.676], [9.726, 7.339, 4.105], [8.158, 2.967, 1.498], [0.786, 0.062, 2.069], [8.108, 10.275, 2.486], [2.777, 1.541, 7.552], [11.015, 0.282, 9.589]], "Ti": [[1.808, 6.488, 5.432], [4.262, 6.179, 0.376], [3.017, 9.37, 9.246]]}}, "run_times": ["melt and quench on the learned potential PET-MAD-S 1.6 (with VASP's single points, to correct its pressure), 6 runs (96 to 100 atoms): 7,118 to 7,657 s each on 4 vCPUs (AMD EPYC).", "r²SCAN+rVV10 relaxation in VASP, 6 runs (96 to 100 atoms): 1,536 to 2,995 s each on 16 vCPUs (AMD EPYC, Intel Xeon).", "r²SCAN response to a field in VASP, 4 runs (96 to 100 atoms): 1,086 to 2,552 s each on 16 vCPUs (AMD EPYC, Intel Xeon).", "r²SCAN response to a field in VASP (again, by damped steps, as the Born charges had missed their sum rule) (100 atoms): 2,189 s on 16 vCPUs (Intel Xeon).", "r²SCAN+rVV10 force constants in VASP, 4 runs (96 to 100 atoms): 1,283 to 1,474 s each on 16 vCPUs (AMD EPYC).", "r²SCAN+rVV10 elastic constants in VASP, 4 runs (96 to 100 atoms): 1,887 to 3,533 s each on 16 vCPUs (AMD EPYC, Intel Xeon).", "HSE06 levels in VASP, 4 runs (96 to 100 atoms): 169 to 266 s each on 16 vCPUs (AMD EPYC).", "r²SCAN optical spectrum in VASP, 4 runs (96 to 100 atoms): 806 to 955 s each on 16 vCPUs (AMD EPYC, Intel Xeon).", "r²SCAN+rVV10 elastic constants in VASP, with no result, 2 runs: 2,260 to 2,802 s each on 16 vCPUs (AMD EPYC)."]}